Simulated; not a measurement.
{"series": "Crystals of M(C11H22N3Si2)(Me)2 (C11H22N3Si2 is C[Si](C)(C)[N-]c1cccc(N[Si](C)(C)C)n1; Me is [CH3-])", "what_changes": "the metal M, or the crystal's form", "about": "These values are gathered from the members' own records, and the series may have further members that aren't given here. A pair of members is compared in the methods that have both. The methods disagree on it if two put it in opposite orders, each by more than any stated margin, and it's otherwise too close to tell if one is within that margin. Signs are counted likewise. A percentage is null where the mean size is within the margin. Agreement between methods doesn't show that they're right.", "quantities": [{"quantity": "the static energy of sublimation, in kJ/mol", "methods_and_checks": ["Plane-wave PAW DFT in VASP 6.6.1, at 520 eV, without spin–orbit coupling. rev-vdW-DF2 relaxed the crystal, with its cell and in its starting symmetry unless a mode at Γ proved clearly unstable, and the free molecule. r²SCAN-D4, r²SCAN+rVV10 and, in all but the dearest crystals, PBE0-D4 are single points on those structures. The compound is taken to stay this crystal and to evaporate whole: melting, other crystal forms, the loss of a ligand and decomposition weren't calculated, so a value doesn't show that it can be sublimed. In a check against measurements, rev-vdW-DF2 met our marks for enthalpies and temperatures, but missed our mark for changes between like compounds. They're mostly halides, carbonyls, cyclopentadienyls and β-diketonates, with no amide or alkoxide. Some vibrations, single points and gases' shapes were redone after its first scores. On 69 measured crystals the enthalpy's mean error was 13% in rev-vdW-DF2, 13% in r²SCAN-D4, 19% in r²SCAN+rVV10 and 11% in PBE0-D4, with biases of +8%, +3%, +17% and +3%. Part of that is the measurements', as two of one compound differ by 13% on average, in the 39 that have several. In rev-vdW-DF2 the change between 92 like pairs was off by 14 kJ/mol (81% of its mean size), with the right sign in 40 of the 53 changes of 10 kJ/mol or more. On 29, the kelvins at which a measured pressure is reached were off by 8%, 12%, 8% and 12%, in that order of methods, and the pressures by a mean 1.0, 1.6, 1.0 and 1.7 powers of ten. For the 16 metal-organics, hypothetical packings included, log10 of the calculated pressure over the measured one averaged +1.2, +1.9, +0.1 and +2.4, and 9 M(acac)3's entropies of sublimation were 12 to 20% too high, which r²SCAN+rVV10's high enthalpies offset. Hypothetical packings were off by 24% in 25 enthalpies and 15% in 6 temperatures, in rev-vdW-DF2. The worst temperature, ZrBr4's, was off by -44%."], "members": [{"member": "Al(C11H22N3Si2)(Me)2 in P2_1/c, COD 7049785", "rev-vdW-DF2": 119.7, "r²SCAN-D4": 109.5, "r²SCAN+rVV10": 119.6, "PBE0-D4": 109.6}, {"member": "Ga(C11H22N3Si2)(Me)2 in P2_1/c, hypothetical, packed as its analogue in COD 7049785", "rev-vdW-DF2": 117.4, "r²SCAN-D4": 110.5, "r²SCAN+rVV10": 118.8, "PBE0-D4": 112.7}], "agreement": {"margin": 2.0, "all methods": {"on_each_member's_sign": {"agree": 2, "disagree": 0}, "on_each_pair's_order": {"agree": 0, "disagree": 1}}, "r²SCAN-D4 against rev-vdW-DF2": {"on_each_member's_sign": {"agree": 2, "disagree": 0}, "on_each_pair's_order": {"agree": 0, "disagree": 0, "too_close_to_tell": 1}, "mean_difference": -8.55, "mean_absolute_difference_as_percent_of_the_mean_size": 7.2, "mean_absolute_difference_in_changes_between_members_as_percent_of_their_mean_size": 143.5}, "r²SCAN+rVV10 against rev-vdW-DF2": {"on_each_member's_sign": {"agree": 2, "disagree": 0}, "on_each_pair's_order": {"agree": 0, "disagree": 0, "too_close_to_tell": 1}, "mean_difference": 0.65, "mean_absolute_difference_as_percent_of_the_mean_size": 0.6, "mean_absolute_difference_in_changes_between_members_as_percent_of_their_mean_size": 65.2}, "PBE0-D4 against rev-vdW-DF2": {"on_each_member's_sign": {"agree": 2, "disagree": 0}, "on_each_pair's_order": {"agree": 0, "disagree": 1}, "mean_difference": -7.4, "mean_absolute_difference_as_percent_of_the_mean_size": 6.2, "mean_absolute_difference_in_changes_between_members_as_percent_of_their_mean_size": 234.8}}}]}